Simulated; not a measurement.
{"formula": "ZnTiO3", "space_group": "R-3", "property": "a calculation that gave no result", "of": {"calculation": "a search for hops in a learned potential", "settings": {"ion": "O", "by": "interstitial"}}, "method": {"name": "a search for hops in a learned potential, for the crystal as relaxed in r²SCAN", "program": "UPET 0.3.1, and the DFT code"}, "notes": ["The remaining notes are on the crystal's structure and ground state.", "In a wide-gap oxide of Ti, V, Nb, Ta, Mo or W, the gap in r²SCAN is typically 0 to 15% below the measured edge of absorption, by our tests."], "caution": "The crystal's structure or ground state is in some doubt; see the notes after the results.", "structure": {"cell": {"a": 5.071, "c": 13.874}, "sites": [["Zn", "6c", 0, 0, 0.1395], ["Ti", "6c", 0, 0, 0.3542], ["O", "18f", 0.0163, 0.3702, 0.9209]], "relaxed_in": "r²SCAN", "starting_structure": "a calculated one from the Materials Project"}, "ground_state": {"method": "r²SCAN", "program": "dft", "energy_above_hull_meV_per_atom": 9, "magnetic_order": "none"}, "notes_on_the_results": {"notes": ["No barrier is given for interstitial O, since the search in the learned potential failed to reach the saddle of a hop that may decide the barrier, and a second search, in PET-OMat, gave no sound path either. So DFT had no sound path to calculate. The search ran in the learned potential PET-MAD, in a supercell of 80 atoms that repeats every 10.1 Å, with the crystal's lattice held. The interstitial and its saddles were then relaxed again in a cell of 320 atoms (14.9 Å), whose energies are given. The potential has no notion of charge. The interstitial is at (0.45, 0.09, 0.28), with 1 Zn at 1.99 Å, 2 Ti at 2.01 to 2.29 Å and 1 O at 1.44 Å. Energies are counted from the interstitial's lowest form. The lowest hop is one in which 2 atoms move together, by 2.95 and 0.80 Å, with its saddle at 0.97 eV. Of 40 candidate hops, 1 was followed to a saddle. Halfway along, and roughly relaxed by the potential in the smaller cell, 2 hops whose saddles weren't reached lie at 0.02 eV and 0.08 eV. The search broke down there, so that is no result. Their bands had their highest images at 29.54 eV and 7.68 eV when given up, which is no result either. The search was then repeated with PET-OMat as the potential. As the potential relaxes them, without DFT, the hops that it followed to a saddle cross the crystal in the ab plane at 0.88 eV, which is at best an upper limit. That figure doesn't count as a value. Halfway along, and roughly relaxed by the potential in the smaller cell, 2 hops whose saddles weren't reached lie at 0.08 eV and 0.09 eV. The search broke down there, so that is no result. Every barrier, place, length and energy here, but the perfect crystal's, comes from structures that the learned potential relaxed and DFT didn't. Fixed settings of the search for hops, unless a run says otherwise: BFGS relaxes the defect's forms to 0.015 eV/Å or for 150 steps, whichever comes first. A band starts with 5 to 9 images between its ends, and has springs of 1 eV/Å² and the improved tangent. FIRE moves it to 0.3 eV/Å or for 25 steps, and then, with its top image climbing and looser limits for the others, to 0.04 eV/Å or for 80 steps. A band that passes a resting place is split there. A top image that hasn't settled is then moved on its own, by BFGS. A hop is given up if its ends relax to other places, if over 0.12 eV/Å is left on its top image, or if an atom jumps over 2.2 Å between images. In a larger cell BFGS relaxes each form and saddle to 0.01 eV/Å or for 110 steps, with a saddle kept from moving along its band. Any band still running 120 minutes into the search is stopped, and so is any relaxation at 180 minutes. Within one search, any second potential only recalculates the energies, with no atom moved, and its figures aren't given here.", "The remaining notes are on the crystal's structure and ground state.", "Only estimates put some other structures of this formula higher, so one may still be lower. They rest partly on a stored DFT result in the DFT code's r²SCAN, and partly on structures that a learned potential relaxed, and DFT didn't."]}, "run_times": {"this_calculation": ["The learned potential PET-MAD, relaxations and nudged elastic bands for an interstitial's hops (81 atoms, at least 1 path, minima and saddles relaxed again with 321 atoms): 2.0 h on 16 vCPUs (Intel Xeon).", "The learned potential PET-OMat, relaxations and nudged elastic bands for an interstitial's hops (81 atoms, at least 13 paths, minima and saddles relaxed again with 321 atoms): 99 min on 16 vCPUs (AMD EPYC).", "Together these used 59 vCPU-hours."]}}